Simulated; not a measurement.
{"formula": "Al6Am4O12Te", "space_group": "I-43m", "property": "orbital make-up of the electronic states", "method": {"name": "r²SCAN, with Löwdin's projections of the states", "program": "our DFT code", "known_error": "In our tests on 61 crystals, our DFT code and VASP agreed within 0.05 eV on a centre and 1 point on a share nine times in ten, but another choice of orbitals often changes a share by 10 to 60% of itself, and typically moves a centre by 0.1 eV, or by 0.3 for an early metal's d and 0.7 for a metal's p."}, "notes": ["Our DFT code projects the states on free atoms' orbitals, made orthogonal by Löwdin's method, and our own script averages over energy, so counts and shares are approximate.", "A shell's centre is the mean energy of the middle 80% of its filled states, over all its element's atoms, and its marks are the means around their 10% and 90% points. Its count includes its share of the bonds, so a formally empty shell has one too.", "What a shell has below the lowest energy that is counted, as in the 2s bands of N, O and F, is left out, so its count can be short.", "Energies are from the valence-band top, and states are counted down to −12 eV, or −17 for Te 5s. A shell may have gaps between its marks, so its centre is a mean and needn't be a level. Weight in a distant band can pull a mark far out, and the centre too.", "In reality the 5f states of Am are much changed by spin–orbit coupling and by correlation, which are left out, so their figures are only a rough guide.", "The shares of the highest filled and the lowest empty state are means over any states that are degenerate with them. Those within 0.3 eV can differ, since a flatter band nearby can outweigh that state.", "The d shell of Am is wide enough to take in part of the neighbours' states, so its weight in the filled states can be too high.", "These states are calculated without spin–orbit coupling, which would split Te 5p.", "The remaining notes are on the crystal's structure and ground state.", "Nearly all the compounds of Am from which the hull is built are copies of like elements' compounds, so a missing competing phase is likelier than usual.", "A partly filled 5f shell has several states in r²SCAN, and a calculation can end in one that is up to 0.1 eV per atom above the lowest, with another gap and another ranking of the magnetic orders. In our tests against measurement, r²SCAN bound trivalent americium too weakly, by about 0.8 eV for each Am atom, and tetravalent by 0.4. So it can make americium divalent where it really isn't.", "The ground state's moments on americium are the spins alone, without the orbital moments that spin–orbit coupling brings. In trivalent americium, the usual kind, the orbital moment cancels the spin, so americium may really have no moment.", "r²SCAN puts the filled 5f levels of americium too high and the empty ones too low, so the real gap may be much wider than r²SCAN's, as it was by 1.5 to 2 eV in our tests of three dioxides.", "With spin–orbit coupling a gap in r²SCAN is usually too narrow, so it needn't be nearer the real one than the gap without.", "r²SCAN can choose the wrong magnetic order, or give one to a crystal that really has none."], "caution": "Some of these results are doubtful; see the notes after them.", "values": {"filled_shells": {"Al 3p": {"electrons_per_atom": 0.7, "centre_eV": -7.12, "lower_mark_eV": -8.4, "upper_mark_eV": -5.5}, "Am 6d": {"electrons_per_atom": 1.0, "centre_eV": -5.5, "lower_mark_eV": -9.5, "upper_mark_eV": -2.4}, "Am 5f": {"electrons_per_atom": 6.9, "centre_eV": -0.29, "lower_mark_eV": -0.4, "upper_mark_eV": -0.1}, "O 2p": {"electrons_per_atom": 5.1, "centre_eV": -6.26, "lower_mark_eV": -8.6, "upper_mark_eV": -5.0}, "Te 5s": {"electrons_per_atom": 1.6, "centre_eV": -11.69, "lower_mark_eV": -11.7, "upper_mark_eV": -11.7}, "Te 5p": {"electrons_per_atom": 4.5, "centre_eV": -3.3, "lower_mark_eV": -3.5, "upper_mark_eV": -3.1}}, "shares_within_0.3_eV_of_the_valence_band_top_percent": {"Am 5f": 96, "O 2p": 1, "Am 6d": 1, "the rest": 1}, "shares_within_0.3_eV_of_the_conduction_band_bottom_percent": {"Te 5s": 6, "Am 5f": 4, "O 2p": 1, "Al 3p": 1, "Te 5p": 1, "Am 6d": 1, "the rest": 86}, "shares_of_the_highest_filled_state_percent": {"Am 5f": 92, "O 2p": 5, "the rest": 2}, "shares_of_the_lowest_empty_state_percent": {"Te 5s": 6, "Am 5f": 3, "Am 6d": 1, "the rest": 90}, "other_spins_edge_below_the_valence_band_top_eV": 3.1, "other_spins_edge_above_the_conduction_band_bottom_eV": 0.38, "top_and_bottom_have_opposite_spins": true}, "structure": {"cell": {"a": 9.359}, "sites": [["Al", "12d", 0.25, 0.5, 0], ["Am", "8c", 0.1976, 0.1976, 0.1976], ["O", "24g", 0.152, 0.152, 0.4525], ["Te", "2a", 0, 0, 0]], "relaxed_in": "r²SCAN", "starting_structure": "a guess, made by putting other elements into another crystal's structure, with its cell estimated from like compounds, by learned potentials and a fit to DFT's volumes"}, "ground_state": {"method": "r²SCAN", "program": "our DFT code", "energy_above_hull_meV_per_atom": 1, "magnetic_order": "ferromagnetic", "kind_of_order_is_decided_in_this_method": false}, "notes_on_the_results": {"notes": ["The rest of the states lies in shells that aren't named, such as most elements' outer s, or in no orbital, as between the atoms. At the conduction-band bottom it is so large that the named shells are a poor description. Most metals' empty p shells aren't projected on, so their neighbours' counts and shares take in part of that weight.", "The remaining notes are on the crystal's structure and ground state.", "The magnetic order is undecided, since the lowest states are too close to rank with confidence.", "The gap depends on the order: in r²SCAN and on the same k-points, another state, with opposed spins and no net moment, has a gap that is 0.25 eV wider."]}, "run_times": {"this_property": ["Our DFT code, r²SCAN single point with density of states (23 atoms, 5×5×5 k-mesh, 9×9×9 k-mesh for the density of states, spin-polarised): 65 s on 16 vCPUs (AMD EPYC)."]}}